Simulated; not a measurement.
{"formula": "Sc4PSe3", "space_group": "Cmmm", "property": "optical response and colour of a metal", "method": {"name": "r²SCAN", "program": "dft", "known_error": "In our tests on 21 metals, its reflectance near 633 nm missed the measured one by 4 percentage points in the median, but by 19 to 28 in copper, TiN and AuAl₂, and in an earlier test by 38 in VN."}, "notes": ["The spectrum is that of independent particles, without local fields or spin–orbit coupling. The free electrons' damping isn't calculated, but taken as 0.1 eV. The transitions between bands are smeared by 0.1 eV, and their lifetimes, which would smooth peaks and dips, are left out.", "A reflectance is a flat surface's at normal incidence, and the colour is that of its mirror reflection in daylight. They and ε are means over polarisations. The film is free-standing and has that mean ε, and the sunlight is AM1.5G. The sphere is far smaller than the wavelength, and a value for a range is a mean over photon energy. The dip is the lowest clear local minimum from 390 to 750 nm, and its place is only rough.", "The lowest plasmon is taken as the first energy at which ε₁ rises through zero with an ε₂ under 2, or under 5 if that zero is sharp. The strongest peak of energy loss can lie far higher. Over 8 eV ε₁ often grazes zero, so the plasmon can be many eV wide, and another zero could have counted. Its energy hasn't been tested against measurement."], "values": {"unscreened_plasma_energy_of_free_electrons_eV": 3.68, "least_unscreened_plasma_energy_over_polarisations_eV": 3.26, "polarisation_of_plasmon_and_onset": "along c", "lowest_plasmon_eV": 18.21, "interband_onset_eV": null, "reflectance_percent": {"450 nm": 21, "550 nm": 18, "633 nm": 28, "650 nm": 32}, "permittivity_at_633_nm": {"ε1": -0.16, "ε2": 3.9}, "dip_in_reflectance": {"wavelength_nm": 530, "reflectance_percent": 18}, "interband_ε2": {"0.5 eV": 21, "0.75 eV": 15, "1 eV": 21, "1.25 eV": 10, "1.5 eV": 6.0, "2 eV": 3.6, "3 eV": 4.6, "5 eV": 9.4}, "plasmonic_quality_−ε1/ε2_at_633_nm": 0.04, "colour_CIELAB": {"L*": 51, "a*": 12, "b*": -2, "C*": 12}, "sunlight_absorbed_by_an_opaque_piece_percent": 54, "daylight_through_a_10_nm_film_percent": 69, "width_of_hyperbolic_range_eV": 0.0, "absorption_of_a_small_sphere_in_water_um2_per_um3": {"400 to 700 nm": 19, "700 to 1350 nm": 16}, "mean_interband_ε2_from_800_to_2500_nm": 14}, "structure": {"cell": {"a": 7.732, "b": 10.879, "c": 3.812}, "sites": [["Sc", "4g", 0.2721, 0, 0], ["Sc", "4j", 0, 0.2646, 0.5], ["P", "2c", 0.5, 0, 0.5], ["Se", "2d", 0, 0, 0.5], ["Se", "4e", 0.25, 0.25, 0]], "relaxed_in": "r²SCAN", "starting_structure": "a calculated one from the Open Quantum Materials Database"}, "ground_state": {"method": "r²SCAN", "program": "dft", "energy_above_hull_meV_per_atom": 7, "magnetic_order": "none"}, "notes_on_the_results": {"notes": ["The free electrons' plasma energy is 3.68 eV (3.3 along a, 3.7 along b and 4.0 along c). The plasmon is given for light polarised along c, where the crystal conducts best. That polarisation's ε₁ first rises through zero at 1.96 eV, but with an ε₂ of 2.8 that is too damped to count as a plasmon. With such a loss a zero counts only if its width is under a fifth of its energy, and this one's width is 0.60 eV. The lowest zero that is sharp, or has little loss, is the plasmon at 18.21 eV.", "Up to 8 eV, the mean ε₂ of the transitions between bands has local peaks of 26 at 0.9 eV and 9.6 at 5.2 eV. For light polarised along c, the ε₂ of the transitions between bands is already over 1 at 0.3 eV, the lowest energy that is looked at, so no onset is given. A clear window, in which it stays under 1 just above the plasmon, is looked for only where the plasmon lies under 5 eV.", "At 633 nm, depending on the polarisation, it reflects 30% along a, 32% along b and 23% along c, a contrast of 8 points by the unrounded values.", "Between 0.5 and 5 eV, a small sphere of it in water absorbs with its most prominent peak at 1.74 eV, where its cross-section for each volume is 38 μm² per μm³ and ε is −2.5 + 3.0i for the polarisation that absorbs most. The sphere's plasmon needs ε₁ near −3.5 and a small ε₂.", "From 5.69 eV to 6.56 eV, ε₁ is negative for one polarisation and positive for another, and that is the widest of several such stretches. But to count as hyperbolic it has to be larger in size than ε₂ in both, and no such range is 0.05 eV wide. Within that stretch it comes nearest at 6.03 eV, where ε is 0.61 + 7.5i along a, −0.56 + 7.2i along b and −0.56 + 6.9i along c."]}, "run_times": {"this_property": ["r²SCAN single point with independent-particle optics (8 atoms, 384 k-points, 192-point k-mesh for the optics, 117 bands, k·p interpolation between the k-points): 64 s on 4 vCPUs (AMD EPYC)."]}}